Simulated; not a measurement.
{"title": "Later ligand exchange, on amorphous SiO₂ with 4.1 OH per nm²: first La(iPrCp)₃ binds at O–H and loses iPrCp as iPrCpH; and in this step the grafted group loses iPrCp as iPrCpH to another O–H", "sort": "later ligand exchange", "process": "Steps of this sort occur in a precursor's half-cycle of atomic layer deposition. These molecules and this surface are one of many combinations that were calculated for comparison, and need not be a working process.", "equation": "O–H* + O–La(iPrCp)₂* → (O)₂La(iPrCp)* + iPrCpH", "notation": "A star marks what is bound to the surface. The atoms before a grafted atom count the surface's hydrogens that its ligands have taken, and it may be bonded to more. iPrCp is isopropylcyclopentadienyl.", "surface": "amorphous SiO₂ with 4.1 OH per nm², carrying the product of O–H* + La(iPrCp)₃ → O–La(iPrCp)₂* + iPrCpH. Its La atom is bonded to one O and one OH of the face's own", "molecules": ["La(iPrCp)₃, tris(isopropylcyclopentadienyl)lanthanum", "iPrCpH, 1-isopropylcyclopentadiene"], "series": [{"series": "on several surfaces: first La(iPrCp)₃ binds at X–H and loses iPrCp as iPrCpH; and in this step the grafted group loses iPrCp as iPrCpH to another X–H", "what_changes": "the surface", "here": "amorphous SiO₂ with 4.1 OH per nm²"}, {"series": "on amorphous SiO₂ with 4.1 OH per nm²: first LaL₃ binds at O–H and loses L as HL; and in this step the grafted group loses L as HL to another O–H", "what_changes": "the ligand L", "here": "iPrCp"}], "method": {"slab": "The slab was cut from a glass that the learned potential PET-MAD-S 1.6 quenched from the melt, and that r²SCAN+rVV10 relaxed to zero stress. Its lower part is held, and the cut bonds there are capped with H or OH. That potential chose which silanols to condense, and annealed the top, and r²SCAN+rVV10 then chose among several forms. This is one patch of 1.5 nm² of one glass, whose sites differ from each other and from other patches'. It has strained small rings, and hollows about 5 Å deep. The first exchange was kept to silanols with another Si's within 3.2 Å, so that a second is in reach. For this record DFT relaxed all but the 34 held atoms of the slab's 139 (LaSi₂₉C₁₆H₃₃O₆₀), in a periodic cell of 12.05 by 12.04 Å at 91° (1.45 nm²) that is 27.5 Å high. Any DFT that went into making the slab beforehand, as for its lattice constants, was done in our DFT code, another plane-wave PAW code.", "dft": "Plane-wave PAW DFT in VASP 6.6.1, with a cutoff of 500 eV, the Γ point alone, Gaussian smearing of 0.01 eV and a dipole correction. Each gas is one molecule in a box, at the same cutoff. The PAW datasets are VASP's C_GW_new, H_GW, La_GW, O_GW_new and Si, whose projectors are applied in real space on slabs. Structures were converged on r²SCAN+rVV10's own forces, to 0.03 eV/Å unless a doubt says otherwise, by our optimiser, in which a learned potential only chooses the next point. Each energy is then a single point from a fresh start, with its total moment held at a whole number. Where a closed shell on a slab had orbitals that polarise easily, or a narrow gap, a start with opposed moments was tried too, and a triplet if that won, if the gap was narrow or, in r²SCAN+rVV10, if one atom had filled and empty levels close together. A molecule with a small gap was tried at other total moments. Other methods began from r²SCAN+rVV10's moments, and on a slab kept an open shell's total. The lowest state is given, and that search can miss a lower one. The values in HSE06-D3(BJ), rev-vdW-DF2 and RPBE are such single points on r²SCAN+rVV10's structures, and not those methods' own minima or saddles. RPBE has no dispersion term, so can put a state that dispersion binds, as it does a large adsorbed molecule, far too high. Short launches in RPBE start each run, seed its spins, and print the charges of r²SCAN+rVV10's orbitals, which they then hold still. Their energies and forces, of which VASP can warn, aren't used.", "search": "Paths were searched with the potential PET-MAD (PET-MAD-S 1.6, learned from r²SCAN without spin), with D3(BJ) added. From 9 choices of reacting atoms it relaxed 278 poses with the bonds half made, tried to climb from 33 of them to saddles, and drove the bonds from 20 other starts, and found 53 paths, repeats included. The choices were of these sorts: at an OH bonded to one La and one Si, with that group's own hydrogen; at an OH bonded to one Si, with that group's own hydrogen; at an OH bonded to one La and one Si, with the proton of a neighbour, an OH bonded to one Si. A second learned potential made 192 further searches for saddles. The path that is given began as the second potential's proposal. 10 of the lowest paths were then tried in DFT. The record gives one that runs downhill from the gas if there is one, and otherwise the lowest, preferring those without side reactions. Each saddle has a negative curvature in DFT, and was followed down on both sides. A lower path, or another reaction altogether, may exist.", "clusters": "A value “on a cluster” is the slab's in HSE06-D3(BJ), plus the named method's less HSE06-D3(BJ)'s on C13H21LaO3Si, which is cut from each structure around the reacting atoms, with H on its 4 cut bonds. A gas is its own cluster. Those runs are PySCF's, all-electron and scalar-relativistic (X2C), with density fitting and no counterpoise correction. The functionals are in x2c-TZVPPall with added diffuse functions, and the VV10 and rVV10 terms are evaluated on densities that were converged without them. Whatever the cluster leaves out, such as most of a molecule's binding by dispersion, stays the hybrid's. As a test of the cut, the change from r²SCAN+rVV10 to HSE06-D3(BJ) in the barrier differs by 0.02 eV between cluster and slab, or 4% of that value. In six other cases, ωB97M-V's values on a cluster lay a mean 0.07 eV (6%) from its values on the whole slab in our DFT code, mostly binding more, and 0.19 eV (25%) for one adsorption.", "zero_point_terms": "They are harmonic, from the vibrations of 16 atoms at and around the reacting bonds, with all the others held. Each is for r²SCAN+rVV10's own states, and needn't suit a method whose value is between others. None is given for a value whose free molecule isn't wholly among those atoms. DFT's are from central differences of 0.03 Å, which soften the turning of an X–H, so that a free H₂'s or HF's reads up to about 200i cm⁻¹. "}, "known_errors": ["This sort of step missed our check against measurements. Against 4 measured apparent activation energies, of silanes with silica's OH and of water with Al–CH₃, with zero-point terms added, r²SCAN+rVV10 was off by 0.27 eV on average (31% of their mean size), and too low in 2. On the same structures the error was 0.26 eV (30%) in HSE06-D3(BJ), 0.28 eV (33%) in rev-vdW-DF2, 0.48 eV (56%) in RPBE. Of 5 differences over 0.3 eV between those cases, r²SCAN+rVV10 had the right sign in 3, and was off by 0.45 eV (55%) on average. One reference was measured in supercritical CO₂, and one is our slope through two measured rates. No barrier of a metal precursor, or on a nitride, was checked. As a rough test of energies, one molecule's ligand exchanges in r²SCAN+rVV10 released this share of a whole cycle's measured heat, which includes the film's condensation: 72% for Al₂O₃. These checks, and any counts of repeated searches, are from calculations in our DFT code, another code. On our DFT code's structures for 81 cases, VASP's barriers and energies differed from that code's by a mean 0.016 eV in r²SCAN+rVV10 (1.4% of their mean size), by 0.009 eV or less in HSE06-D3(BJ) and RPBE (under 1%), and by 0.031 eV in rev-vdW-DF2 (3%). In the 38 quickest of 64 cases that were repeated whole, r²SCAN+rVV10's values differed by a median 0.013 eV (1%). But three of those searches ended with another path or site, and had values up to fourfold, or 1.5 eV, apart.", "In 97 random steps of this kind, searched with one potential, a second search with twice the tries found a path more than 0.1 eV lower, or one with no barrier, in 16, where barriers averaged 0.9 eV. Three slower ones hadn't ended, and neither search can find a mechanism that wasn't among its routes.", "In our DFT code, a finer k-mesh moved barriers and reaction energies by under 0.01 eV on average (under 1%), and by 0.17 eV at most.", "Energies are electronic ones, extrapolated to no smearing, with no zero-point, thermal or entropy terms and no spin–orbit coupling. They hold for this slab and coverage, and the slab's size wasn't varied for this case."], "doubts": ["Some of these results are doubtful; see the notes after them."], "reacting_bonds": {"site_and_mechanism": "at an OH bonded to one Si, with that group's own hydrogen", "bonds_to_form": ["H95–C107", "La101–O94"], "bonds_to_break": ["O94–H95"], "bonds_free_to_break_or_stay": ["La101–C102", "La101–C103", "La101–C107", "La101–C108", "La101–C109"]}, "outcome": "One saddle was found on the path. The path's largest rise is from the path's start to the products apart.", "values": [{"quantity": "barrier", "definition": "The energy of the saddle less that of the path's start. In HSE06-D3(BJ), RPBE and ωB97M-V on a cluster, another of the path's saddles or minima gives a larger value, which is the one given.", "eV": {"r²SCAN+rVV10": 0.65, "HSE06-D3(BJ)": 0.76, "rev-vdW-DF2": 0.56, "RPBE": 0.62, "ωB97M-V on a cluster": 0.96}, "agreement": "The slab's 3 methods with dispersion span 0.20 eV, or 31% of r²SCAN+rVV10's value.", "zero_point_term_to_add_eV": {"r²SCAN+rVV10": -0.11}}, {"quantity": "reverse barrier", "definition": "The energy of the saddle less that of the path's end.", "eV": {"r²SCAN+rVV10": 0.44, "HSE06-D3(BJ)": 0.48, "rev-vdW-DF2": 0.41, "RPBE": 0.45, "ωB97M-V on a cluster": 0.63}, "agreement": "The slab's 3 methods with dispersion span 0.07 eV, or 16% of r²SCAN+rVV10's value.", "zero_point_term_to_add_eV": {"r²SCAN+rVV10": -0.12}}, {"quantity": "largest rise", "definition": "Each method's own largest rise from one state to a later one, between the reactants and the products, among the states that it calculated. In r²SCAN+rVV10 it's from the path's start to the products apart.", "eV": {"r²SCAN+rVV10": 1.49, "HSE06-D3(BJ)": 1.52, "rev-vdW-DF2": 1.33, "RPBE": 0.62, "ωB97M-V on a cluster": 1.64}, "agreement": "The slab's 3 methods with dispersion span 0.19 eV, or 13% of r²SCAN+rVV10's value."}, {"quantity": "reaction energy", "definition": "The energy of the products apart less that of the surface before the step. It's negative where the step releases energy. The surface after was relaxed from this path's end, and may not be in its lowest form.", "eV": {"r²SCAN+rVV10": 1.45, "HSE06-D3(BJ)": 1.52, "rev-vdW-DF2": 1.32, "RPBE": 0.39, "ωB97M-V on a cluster": 1.64}, "agreement": "The slab's 3 methods with dispersion agree on the sign, and span 0.20 eV, or 14% of r²SCAN+rVV10's value. RPBE, without dispersion, has the same sign as r²SCAN+rVV10."}, {"quantity": "reaction energy to the lowest product found", "definition": "The same equation's energy, to the lowest product of a separate search over sites and conformers, which a learned potential proposed and DFT relaxed. No path to that product was calculated. This case's series take this value. Its route or site, before it relaxed: at an OH bonded to one La and one Si, with the proton of a neighbour, an OH bonded to one Si. In it O94 is bonded to H97, Si72 and La101; O96 is bonded to Si72 and La101; H97 is bonded to O94.", "eV": {"r²SCAN+rVV10": 1.34, "HSE06-D3(BJ)": 1.34, "rev-vdW-DF2": 1.16, "RPBE": -0.14}, "agreement": "The slab's 3 methods with dispersion agree on the sign, and span 0.18 eV, or 13% of r²SCAN+rVV10's value. RPBE, without dispersion, has the opposite sign to r²SCAN+rVV10."}, {"quantity": "reaction energy before anything leaves", "definition": "The energy of the path's end less that of the surface before the step.", "eV": {"r²SCAN+rVV10": 0.18, "HSE06-D3(BJ)": 0.29, "rev-vdW-DF2": 0.14, "RPBE": 0.17, "ωB97M-V on a cluster": 0.33}, "agreement": "The slab's 3 methods with dispersion agree on the sign, and span 0.15 eV, or 83% of r²SCAN+rVV10's value. RPBE, without dispersion, has the same sign as r²SCAN+rVV10.", "zero_point_term_to_add_eV": {"r²SCAN+rVV10": -0.01}}, {"quantity": "desorption energy of what leaves", "definition": "The energy of the products apart less that of the path's end. It includes the surface's relaxation afterwards, and no barrier to it was searched for.", "eV": {"r²SCAN+rVV10": 1.27, "HSE06-D3(BJ)": 1.24, "rev-vdW-DF2": 1.18, "RPBE": 0.22, "ωB97M-V on a cluster": 1.31}, "agreement": "The slab's 3 methods with dispersion agree on the sign, and span 0.09 eV, or 7% of r²SCAN+rVV10's value. RPBE, without dispersion, has the same sign as r²SCAN+rVV10."}], "rate_constants": {"about": "log₁₀ of rates in s⁻¹ over one saddle at one site, by harmonic transition-state theory. Each takes its method's energies, and r²SCAN+rVV10's quantum vibrations of the atoms that the zero-point terms cover, with those under 50 cm⁻¹ raised to that. The spread is that of the methods with dispersion. It isn't the whole error, since tunnelling, other paths, anharmonic motion and the other atoms' entropy are left out. None is given where a barrier is too low for the theory, or from a molecule that the method binds by under 3kT. They haven't been checked against measurements, and aren't rates of growth or etching.", "tables": [{"of": "From the path's start over the saddle. In HSE06-D3(BJ), RPBE and ωB97M-V on a cluster another saddle or minimum gives a larger rise, so there the step is probably slower. The products lie above this saddle, so the whole step can be far slower.", "rates": [{"celsius": 100, "log10_per_second": {"r²SCAN+rVV10": 5.0, "HSE06-D3(BJ)": 4.1, "rev-vdW-DF2": 6.2, "RPBE": 6.0, "ωB97M-V on a cluster": 1.9}, "spread_in_decades": 4.3}, {"celsius": 200, "log10_per_second": {"r²SCAN+rVV10": 6.5, "HSE06-D3(BJ)": 5.8, "rev-vdW-DF2": 7.5, "RPBE": 7.4, "ωB97M-V on a cluster": 4.1}, "spread_in_decades": 3.4}, {"celsius": 300, "log10_per_second": {"r²SCAN+rVV10": 7.5, "HSE06-D3(BJ)": 7.0, "rev-vdW-DF2": 8.3, "RPBE": 8.2, "ωB97M-V on a cluster": 5.5}, "spread_in_decades": 2.8}, {"celsius": 400, "log10_per_second": {"r²SCAN+rVV10": 8.2, "HSE06-D3(BJ)": 7.7, "rev-vdW-DF2": 8.9, "RPBE": 8.8, "ωB97M-V on a cluster": 6.5}, "spread_in_decades": 2.4}]}, {"of": "Backwards from the path's end over the saddle. The molecule can desorb instead, so this doesn't rank gases by how readily they react.", "rates": [{"celsius": 100, "log10_per_second": {"r²SCAN+rVV10": 7.8, "HSE06-D3(BJ)": 7.4, "rev-vdW-DF2": 8.3, "RPBE": 7.8, "ωB97M-V on a cluster": 5.3}, "spread_in_decades": 3.0}, {"celsius": 200, "log10_per_second": {"r²SCAN+rVV10": 8.8, "HSE06-D3(BJ)": 8.4, "rev-vdW-DF2": 9.1, "RPBE": 8.7, "ωB97M-V on a cluster": 6.8}, "spread_in_decades": 2.3}, {"celsius": 300, "log10_per_second": {"r²SCAN+rVV10": 9.4, "HSE06-D3(BJ)": 9.1, "rev-vdW-DF2": 9.7, "RPBE": 9.4, "ωB97M-V on a cluster": 7.7}, "spread_in_decades": 2.0}, {"celsius": 400, "log10_per_second": {"r²SCAN+rVV10": 9.8, "HSE06-D3(BJ)": 9.6, "rev-vdW-DF2": 10.1, "RPBE": 9.8, "ωB97M-V on a cluster": 8.4}, "spread_in_decades": 1.7}]}]}, "notes": ["The path was built on another form of the surface, to which the potential relaxed it. In DFT that lies 0.07 eV above the prepared one, whose place it takes as the reference.", "HSE06-D3(BJ)'s exact exchange is on VASP's coarser grid (PRECFOCK = Fast). "], "states": {"about": "All of these are r²SCAN+rVV10's, unless a key names another method. An atom's number is its place in the cell, and a bonded neighbour is any atom within about 1.3 times the sum of the covalent radii, which at a saddle can be a mere contact. Energies count from the surface before the step, with any arriving gas far away. An imaginary wavenumber is from DFT's curvature along a direction that the optimiser's model gave, so its size is roughly a lower limit. Stiff vibrations are the harmonic ones above 1300 cm⁻¹, of the atoms around the reacting bonds alone. A slab's gap and edges are those of the whole thin slab at its k-points, surface states and underside included, so they aren't the material's own. Where a molecule has no bound empty level, its LUMO is a state of its box. The dipole is the whole cell's, and is positive where its positive end is on top. Bader's charges are left out where their basins were doubtful, and on a slab with covalent bonds between like atoms, where their signs can mislead. Hirshfeld's are on another scale, and are usually several times smaller. ", "in_order": [{"state": "the surface before the step", "is": "a minimum", "energy_eV": 0.0, "lengths_Å": {"H95–C107": 4.53, "La101–O94": 2.83, "O94–H95": 0.97, "La101–C102": 2.8, "La101–C103": 2.88, "La101–C107": 2.85, "La101–C108": 2.8, "La101–C109": 2.78}, "bonded_neighbours_Å": {"O94": "H95 0.97, Si72 1.63, La101 2.83", "H95": "O94 0.97", "La101": "O98 2.28, O96 2.68, O94 2.83, 10 C at 2.78 to 2.88", "C102": "H110 1.08, C109 1.42, C103 1.42, La101 2.80", "C103": "C107 1.42, C102 1.42, C104 1.51, La101 2.88", "C107": "H118 1.08, C108 1.42, C103 1.42, La101 2.85", "C108": "H119 1.08, C109 1.41, C107 1.42, La101 2.80", "C109": "H120 1.08, C108 1.41, C102 1.42, La101 2.78"}, "gap_eV": {"r²SCAN+rVV10": 3.44, "HSE06-D3(BJ)": 4.1}, "band_edges_from_the_vacuum_eV": {"r²SCAN+rVV10": {"highest_filled": -5.43, "lowest_empty": -1.99}, "HSE06-D3(BJ)": {"highest_filled": -5.84, "lowest_empty": -1.74}}, "dipole_e_Å": -0.54}, {"state": "the path's start", "is": "a minimum", "energy_eV": -0.03, "lengths_Å": {"H95–C107": 3.79, "La101–O94": 2.62, "O94–H95": 0.97, "La101–C102": 2.82, "La101–C103": 2.83, "La101–C107": 2.81, "La101–C108": 2.82, "La101–C109": 2.81}, "bonded_neighbours_Å": {"O94": "H95 0.97, Si72 1.65, La101 2.62", "H95": "O94 0.97", "La101": "O98 2.24, O94 2.62, 10 C at 2.81 to 2.88", "C102": "H110 1.08, C103 1.41, C109 1.42, La101 2.82", "C103": "C102 1.41, C107 1.42, C104 1.51, La101 2.83", "C107": "H118 1.08, C108 1.41, C103 1.42, La101 2.81", "C108": "H119 1.08, C109 1.41, C107 1.41, La101 2.82", "C109": "H120 1.08, C108 1.41, C102 1.42, La101 2.81"}, "gap_eV": {"r²SCAN+rVV10": 3.83, "HSE06-D3(BJ)": 4.5}, "dipole_e_Å": -0.28, "other_bonds_since_the_reactants": "O96–La101 parted"}, {"state": "the saddle", "is": "a saddle", "energy_eV": 0.62, "lengths_Å": {"H95–C107": 1.34, "La101–O94": 2.38, "O94–H95": 1.32, "La101–C102": 2.95, "La101–C103": 3.04, "La101–C107": 2.99, "La101–C108": 2.97, "La101–C109": 2.93}, "angles_deg": {"O94–H95–C107": 170, "La101–C107–H95": 54, "H95–O94–La101": 77, "C102–La101–O94": 99, "C103–La101–O94": 72, "C107–La101–O94": 58, "C108–La101–O94": 79, "C109–La101–O94": 103}, "imaginary_wavenumber_per_cm": 995, "bonded_neighbours_Å": {"O94": "Si72 1.61, La101 2.38", "H95": "C107 1.34, La101 2.46", "La101": "O98 2.21, O94 2.38, H95 2.46, 10 C at 2.78 to 3.04", "C102": "H110 1.08, C103 1.39, C109 1.44, La101 2.95", "C103": "C102 1.39, C107 1.46, C104 1.50, La101 3.04", "C107": "H118 1.09, H95 1.34, C108 1.45, C103 1.46, La101 2.99", "C108": "H119 1.08, C109 1.38, C107 1.45, La101 2.97", "C109": "H120 1.08, C108 1.38, C102 1.44, La101 2.93"}, "gap_eV": {"r²SCAN+rVV10": 3.45, "HSE06-D3(BJ)": 4.22}, "dipole_e_Å": 0.36, "other_bonds_since_the_reactants": "O96–La101 parted"}, {"state": "the path's end", "is": "a minimum", "energy_eV": 0.18, "lengths_Å": {"H95–C107": 1.1, "La101–O94": 2.2, "O94–H95": 2.42, "La101–C102": 3.09, "La101–C103": 3.19, "La101–C107": 3.26, "La101–C108": 3.16, "La101–C109": 3.09}, "bonded_neighbours_Å": {"O94": "Si72 1.59, La101 2.20", "H95": "C107 1.10", "La101": "O94 2.20, O98 2.21, 9 C at 2.77 to 3.19", "C102": "H110 1.08, C103 1.36, C109 1.46, La101 3.09", "C103": "C102 1.36, C104 1.49, C107 1.50, La101 3.19", "C107": "H118 1.10, H95 1.10, C108 1.50, C103 1.50", "C108": "H119 1.08, C109 1.36, C107 1.50, La101 3.16", "C109": "H120 1.08, C108 1.36, C102 1.46, La101 3.09"}, "gap_eV": {"r²SCAN+rVV10": 2.38, "HSE06-D3(BJ)": 3.23}, "dipole_e_Å": 0.8, "other_bonds_since_the_reactants": "O96–La101 parted"}, {"state": "the surface after the step", "is": "a minimum", "lengths_Å": {"La101–O94": 2.17}, "stiff_vibrations_per_cm": [3606], "bonded_neighbours_Å": {"O94": "Si72 1.60, La101 2.17", "La101": "O94 2.17, O98 2.18, C127 2.74, C126 2.76, C128 2.80, C122 2.85, C121 2.86"}, "gap_eV": {"r²SCAN+rVV10": 3.78, "HSE06-D3(BJ)": 4.06}, "band_edges_from_the_vacuum_eV": {"r²SCAN+rVV10": {"highest_filled": -5.04, "lowest_empty": -1.26}, "HSE06-D3(BJ)": {"highest_filled": -5.48, "lowest_empty": -1.42}}, "dipole_e_Å": 0.62, "other_bonds_since_the_reactants": "O96–La101 parted"}, {"state": "the leaving gas", "is": "a molecule of C₈H₁₂", "lengths_Å": {"H95–C107": 1.1}, "bonded_neighbours_Å": {"H95": "C107 1.10", "C102": "H110 1.08, C103 1.35, C109 1.46", "C103": "C102 1.35, C104 1.50, C107 1.50", "C107": "H95 1.10, H118 1.10, C108 1.50, C103 1.50", "C108": "H119 1.08, C109 1.35, C107 1.50", "C109": "H120 1.08, C108 1.35, C102 1.46"}, "hirshfeld_charges_e": {"H95": 0.05, "C102": -0.07, "C103": 0.0, "C107": -0.07, "C108": -0.06, "C109": -0.06}, "homo_lumo_gap_eV": {"r²SCAN+rVV10": 3.96, "HSE06-D3(BJ)": 4.77}}]}, "structures": {"about": "Positions in Å of the reacting groups and the atoms that hold them, with the vacuum along +z. The slab is periodic in its plane, so two bonded atoms may be printed a cell apart. The minima and saddles are r²SCAN+rVV10's.", "the path's start": "Si72 8.58 5.70 14.54; O94 7.29 5.97 15.53; H95 6.72 6.69 15.23; La101 5.81 4.50 17.11; C102 7.17 3.89 19.50; C103 7.96 4.90 18.90; C104 9.36 4.78 18.35; C105 10.36 5.50 19.25; C106 9.79 3.33 18.12; C107 7.21 6.10 18.94; C108 5.97 5.84 19.59; C109 5.94 4.47 19.92; H110 7.45 2.85 19.62; H111 9.38 5.29 17.37; H112 10.39 5.03 20.24; H113 10.09 6.55 19.38; H114 11.36 5.46 18.81; H115 9.08 2.81 17.46; H116 9.84 2.79 19.07; H117 10.79 3.31 17.68; H118 7.54 7.06 18.57; H119 5.19 6.57 19.78; H120 5.15 3.96 20.45", "the saddle": "Si72 8.55 5.68 14.55; O94 7.30 5.92 15.53; H95 7.48 6.38 16.76; La101 5.81 4.58 16.81; C102 7.10 4.87 19.44; C103 8.09 5.41 18.63; C104 9.45 4.88 18.30; C105 10.53 5.70 19.00; C106 9.61 3.39 18.60; C107 7.55 6.65 18.07; C108 6.25 6.85 18.67; C109 5.98 5.76 19.48; H110 7.17 3.92 19.97; H111 9.59 5.02 17.22; H112 10.44 5.60 20.09; H113 10.46 6.76 18.75; H114 11.52 5.35 18.70; H115 8.87 2.80 18.04; H116 9.50 3.19 19.66; H117 10.62 3.07 18.31; H118 8.20 7.50 17.85; H119 5.60 7.70 18.49; H120 5.07 5.60 20.05", "the path's end": "Si72 8.54 5.67 14.58; O94 7.32 5.88 15.58; H95 7.61 6.96 17.73; La101 5.89 4.66 16.72; C102 7.33 4.35 19.43; C103 8.22 5.18 18.83; C104 9.58 4.88 18.28; C105 10.67 5.63 19.07; C106 9.88 3.39 18.21; C107 7.60 6.55 18.75; C108 6.24 6.37 19.35; C109 6.12 5.09 19.77; H110 7.48 3.29 19.62; H111 9.60 5.28 17.26; H112 10.69 5.29 20.11; H113 10.50 6.71 19.06; H114 11.64 5.44 18.61; H115 9.13 2.87 17.60; H116 9.91 2.94 19.20; H117 10.87 3.25 17.76; H118 8.18 7.28 19.34; H119 5.52 7.17 19.47; H120 5.26 4.67 20.28"}, "notes_on_the_results": {"doubts": ["The step draws O98 and O94, which are to hold La101, from 4.4 to 3.1 Å apart. Its energies include any strain of that, and may be far lower at a closer pair."]}, "run_times": ["search for the lowest product with the learned potential PET-MAD and D3(BJ), 2 runs (139 to 159 atoms): 785 to 1,028 s each on 16 vCPUs (AMD EPYC, Intel Xeon).", "first guesses at the step's saddles with the learned potential PET-MAD and D3(BJ), 2 runs (139 to 159 atoms): 933 to 1,146 s each on 16 vCPUs (AMD EPYC).", "relaxations with a learned potential, and not DFT, 2 runs (119 to 139 atoms): 34 to 74 s each on one shared H100.", "checks of the proposed structures with the learned potential PET-MAD and D3(BJ), 3 runs (139 to 159 atoms): 236 to 395 s each on 8 vCPUs (AMD EPYC, Intel Xeon).", "search for the step's paths with the learned potential PET-MAD and D3(BJ) (139 atoms): 3,956 s on 16 vCPUs (AMD EPYC).", "searches for saddles and their ends with a learned potential, and not DFT, 3 runs (139 atoms): 14 to 128 s each on one shared H100.", "single points of a molecule or a capped cluster in HSE06-D3(BJ), ωB97M-V, r²SCAN+rVV10, in a triple-zeta basis, in PySCF, 4 runs (39 atoms): 440 to 588 s each on 32 vCPUs (AMD EPYC, Intel Xeon).", "single points of a molecule or a capped cluster in HSE06-D3(BJ), ωB97M-V, r²SCAN+rVV10, in a triple-zeta basis, in PySCF (19 atoms): 130 s on 16 vCPUs (AMD EPYC).", "single points of a molecule or a capped cluster in HSE06-D3(BJ), ωB97M-V, r²SCAN+rVV10, in a triple-zeta basis, in PySCF (20 atoms): 134 s on 8 vCPUs (AMD EPYC)."]}